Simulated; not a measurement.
{"formula": "V4Mn3Ir", "space_group": "Pmmm", "property": "magnetic ordering temperature, exchange couplings and magnons", "method": {"name": "r²SCAN linear response, with a classical Monte Carlo", "program": "The DFT code and UppASD 6.0.2"}, "notes": ["The spins are turned slightly, with all the electrons free to relax, and the energy is mapped on E = −Σ J e·e over pairs of unit vectors, so a positive J favours parallel spins.", "The response is on a k-mesh of 1,000 points, with 92 empty bands and a smearing of 0.1 eV.", "The Curie–Weiss temperature is much rougher than an ordering temperature, and can have the wrong sign where couplings compete.", "A coupling's neighbours are the number of such pairs that an atom of its first site has, on average.", "An element's sites are numbered as they come in the structure.", "The values leave out spin–orbit coupling.", "The remaining notes are on the crystal's structure and ground state.", "r²SCAN can give a metal moments that are too large, or that the real one lacks, and can choose the wrong order.", "r²SCAN's large moments on V or Mn made several metals' volumes over 5% too large in our tests."], "caution": "Some of these results are doubtful; see the notes after them.", "values": {"curie_temperature_K": 2420, "mean_field_temperature_K": 3240, "curie_weiss_temperature_K": -4960, "model_keeps_the_order": true, "magnon_bandwidth_meV": 871, "mean_spins_with_what_they_induce_μB": {"V1": 2.39, "V2": 1.81, "V3": 2.11, "Mn1": 2.81, "Mn2": 2.92}, "chief_couplings": [{"pair": "V3–Mn1", "distance_Å": 2.59, "neighbours": 2, "spins": "opposed", "J_meV": -142.8}, {"pair": "V1–Mn2", "distance_Å": 2.6, "neighbours": 4, "spins": "opposed", "J_meV": -142.1}, {"pair": "V1–Mn1", "distance_Å": 2.61, "neighbours": 4, "spins": "opposed", "J_meV": -143.0}, {"pair": "V3–Mn2", "distance_Å": 2.61, "neighbours": 4, "spins": "opposed", "J_meV": -116.1}, {"pair": "V2–Mn2", "distance_Å": 2.62, "neighbours": 4, "spins": "opposed", "J_meV": -86.1}, {"pair": "V1–V1", "distance_Å": 2.98, "neighbours": 2, "spins": "parallel", "J_meV": -62.2}, {"pair": "V1–V3", "distance_Å": 3.02, "neighbours": 4, "spins": "parallel", "J_meV": -47.6}]}, "structure": {"cell": {"a": 2.978, "b": 4.287, "c": 8.571}, "sites": [["V", "1a", 0, 0, 0], ["V", "1c", 0, 0, 0.5], ["V", "2r", 0, 0.5, 0.2477], ["Mn", "1f", 0.5, 0.5, 0], ["Mn", "2s", 0.5, 0, 0.2485], ["Ir", "1h", 0.5, 0.5, 0.5]], "relaxed_in": "r²SCAN", "starting_structure": "a calculated one from the Alexandria database"}, "ground_state": {"method": "r²SCAN", "program": "dft", "energy_above_hull_meV_per_atom": 65, "magnetic_order": "ferrimagnetic"}, "notes_on_the_results": {"notes": ["Its ordering temperature is far above any that has been measured, so it is probably much too high.", "In this calculation it is a metal. The moment on Ir (0.25 μB) counts as induced, and not as a spin.", "All of one atom's couplings add up to: V1 +960, V2 +528, V3 +772, Mn1 +965, Mn2 +836 meV. In such a sum each counts as positive where it favours this order. The model fades them out between 7 and 14 Å, and each sum is of the faded ones, though the chief couplings are given whole. In the model, parallel spins lie 1020 meV per spin above this order, with the structure held.", "In the model this order is stable against every small turn, so no spiral, canting or other order lies lower.", "The magnons are from linear spin-wave theory without anisotropy, and long waves travel at 200 km/s. The higher magnons would be broadened by the electrons' spin flips."]}, "run_times": {"this_property": ["r²SCAN single point (8 atoms, 140 k-points, spin-polarised, light settings): 12 s on 4 vCPUs (Intel Xeon).", "r²SCAN single point with exchange couplings (8 atoms, 1,000 k-points, spin-polarised): 55 min on 16 vCPUs (Intel Xeon).", "UppASD, classical Heisenberg Monte Carlo temperature scan with the model's ground state and spin waves (7 spins and 2,658 couplings per cell, supercells of some thousands of spins): 43 s on 16 vCPUs (AMD EPYC).", "Together these used 15 vCPU-hours."]}}